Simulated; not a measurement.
{"formula": "AgCuCdSiSe4", "space_group": "I-4", "property": "dielectric response", "method": {"name": "r²SCAN perturbation theory, at 0 K", "program": "dft"}, "notes": ["In our tests on crystals that have gaps under 1.5 eV and no Pb or Bi, the electronic permittivity was up to 40% off.", "Our six compounds of Cu had electronic permittivities 15 to 38% too high.", "The indices and the reflectance, at normal incidence, hold well below the gap and above the vibrations, and the polarisability is by Clausius and Mossotti's relation.", "Tensors have x along a and y in the plane of a and b, and a Born tensor is that of the atom at its site's listed position, with a row for each direction of the field.", "The listed frequencies are harmonic, at Γ and transverse, with each degenerate set given once. Stability away from Γ wasn't calculated.", "The static permittivity is for a cell that keeps its shape, so it leaves out any part from a piezoelectric strain.", "The remaining notes are on the crystal's structure and ground state.", "r²SCAN puts Cu's and Ag's filled d levels too high, so such a compound's gap is typically 0.6 to 1.1 eV too narrow, and can close."], "caution": "Some of these results are doubtful; see the notes after them.", "values": {"static_permittivity": 11.1, "electronic_permittivity": 8.09, "ionic_permittivity": 3.03, "refractive_index": 2.84, "principal_refractive_indices": [2.844, 2.844, 2.844], "birefringence": 0.0, "reflectance_below_the_gap": 0.23, "electronic_polarisability_Å3_per_formula_unit": 32.1, "static_permittivity_tensor": [[11.6, 0, 0], [0, 11.6, 0], [0, 0, 10.1]], "electronic_permittivity_tensor": [[8.09, 0, 0], [0, 8.09, 0], [0, 0, 8.09]], "born_charges_e": [{"site": "Ag", "mean": 1.15, "tensor": [[1.15, -0.08, 0], [0.08, 1.15, 0], [0, 0, 1.16]]}, {"site": "Cu", "mean": 1.0, "tensor": [[0.99, 0.17, 0], [-0.17, 0.99, 0], [0, 0, 1.01]]}, {"site": "Cd", "mean": 2.43, "tensor": [[2.8, 0.05, 0], [-0.05, 2.8, 0], [0, 0, 1.69]]}, {"site": "Si", "mean": 2.7, "tensor": [[2.74, 0, 0], [0, 2.74, 0], [0, 0, 2.61]]}, {"site": "Se", "mean": -1.82, "tensor": [[-1.94, 0.74, 0.3], [0.81, -1.9, -0.28], [0.33, -0.19, -1.62]]}], "infrared_active_frequencies_cm-1": [35, 47, 71, 82, 132, 138, 166, 187, 187, 201, 375, 400], "permittivity_that_each_adds": [0.2, 0.01, 0.08, 0.21, 0.34, 1.18, 0.17, 0.05, 0.13, 0.01, 0.48, 0.18], "other_optical_frequencies_cm-1": [160, 171, 214], "highest_polar_longitudinal_frequency_cm-1": 414}, "structure": {"cell": {"a": 5.832, "c": 11.269}, "sites": [["Ag", "2a", 0, 0, 0], ["Cu", "2b", 0, 0, 0.5], ["Cd", "2c", 0, 0.5, 0.25], ["Si", "2d", 0, 0.5, 0.75], ["Se", "8g", 0.2054, 0.2622, 0.6265]], "relaxed_in": "r²SCAN", "starting_structure": "a calculated one from the Open Quantum Materials Database"}, "ground_state": {"method": "r²SCAN", "program": "dft", "energy_above_hull_meV_per_atom": 12, "magnetic_order": "none"}, "notes_on_the_results": {"notes": ["The k-mesh may be coarse for the vibrations. It wasn't refined further, since a small error in their forces would change the static permittivity by under 4%.", "The least direct gap is only 0.66 eV in r²SCAN, whose gaps are usually too narrow, so the electronic permittivity and the figures that follow from it may be too large. In our tests r²SCAN's ε∞ was 7% above measurement in GaAs, but 29% in Cu₂O, whose band edge has d states.", "Of the 3.03 that the ions add to the mean permittivity, 1.18 comes from the vibration at 138 cm⁻¹ (kinetic energy 36% Se, 28% Cd, 21% Cu and 12% Ag), 0.48 from that at 375 cm⁻¹ (84% Si and 16% Se) and 0.34 from that at 132 cm⁻¹ (38% Se, 37% Cu and 23% Ag). The lowest vibration that adds 0.1 or more is at 35 cm⁻¹ (34% Cd, 31% Se and 29% Ag), and adds 0.20. The polar vibrations' mean frequency, weighted by what each adds and taken over inverse squares, is 98 cm⁻¹.", "The lowest optical vibration's kinetic energy is 34% Cd, 31% Se and 29% Ag, and the highest one's 84% Si and 15% Se."], "on_the_method": {"known_error": "In our tests against measurements, in r²SCAN, electronic permittivities over 5, in transition metals' compounds, were typically 16% too high (12 crystals), and static ones under 20 in those compounds were 13% off (10, mostly measured at room temperature)."}}, "run_times": {"this_property": ["r²SCAN DFPT Γ-point phonons, permittivity and Born charges with their ground state (8 atoms, 200 k-points, further k-points of its own for the field's response): 75 s on 16 vCPUs (AMD EPYC)."]}}